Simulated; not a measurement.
{"material": "amorphous SiO₂/largely crystalline HfO₂ with an oxide layer of 75% Ti and 25% Ge", "family": "dipole layers between amorphous silica and largely crystalline hafnia", "design": {"dopant": "Ti", "codopant": "Ge", "share": 25}, "added_cations_1e14_per_cm2": {"Ge": 1.81, "Ti": 5.44}, "method": "Learned potentials made this structure. NEP89 quenched the two films, and PET-MAD relaxed them, and then, with every mass set to 25 u, melted the middle of the stack at 5000 K, held it at 3200 K for 4.5 ps, cooled it to 1400 K in 9 ps and then to 100 K, and relaxed it. r²SCAN at 500 eV (PAW, Γ point, dipole correction) then relaxed it for up to 12 steps, towards 0.12 eV/Å. Atoms tagged 0 stayed where the potentials put them, and those tagged 2 moved as one body. The undoped stacks' and crystalline oxides' values were calculated beforehand in the DFT code, with the same PAW files. A threshold shift is the vacuum step of a blank, which is the same stack with a layer of HfO₂, less this stack's.", "check_against_measurements": "This method missed its check: for six elements, differences between mean shifts were 0.32 V off, where 0.25 was allowed and predicting no change gives 0.44. That supports a large change's direction, and not its size. The other quantities are unchecked. No measured shift was compared for Ge. Measured with Ti alone, in other stacks: about +0.25 V for 1 nm of its oxide (Maeng et al., Applied Physics Letters 96, 082905, 2010).", "limits": "There is no silicon channel, gate metal or fixed charge, and the layer was put at the interface by hand. The potentials have no explicit long-range electrostatics. PET-MAD's energies favour large dipoles more than r²SCAN's do, so it probably exaggerates differences between layers. The slab's free faces can set its gap. The melt's height is fixed by an assumed volume for each oxide, which the added thickness mostly repeats.", "note": "This is one small glass. Its step scatters from glass to glass by 0.6 to 1.2 V, depending on the layer, so only the mean of many is a prediction. A state's shares are as the DFT code divides it among the atoms, and another division would give other shares.", "zero_of_the_shifts": "The blank only adds HfO₂ to HfO₂, which should shift nothing, yet its vacuum step lies 0.26 ± 0.05 V from that of the stack with no layer, for an unknown cause. So the zero of these shifts is unsure by about that much, and those from the blank were mostly more negative than the measured ones. This layer's mean shift is negative from the blank and positive from the stack with no layer, so the calculation doesn't show which way it moves a threshold.", "threshold_shift_of_all_cells_V": {"mean": -0.078, "standard_error": 0.054, "cells": 124, "mean_from_the_stack_with_no_layer": 0.187}, "r2SCAN": {"vacuum_step_hafnia_less_silica_eV": -1.741, "slab_gap_eV": 3.075, "highest_filled_state_shares": {"O": 0.95, "Si": 0.0, "Hf": 0.04, "Ti": 0.01, "Ge": 0.0}, "lowest_empty_state_shares": {"O": 0.21, "Si": 0.01, "Hf": 0.01, "Ti": 0.76, "Ge": 0.01}, "threshold_shift_V": -0.036, "largest_force_left_eV_per_angstrom": 0.098, "dopants": {"Ge": {"effective_coordination_number": 4.22, "oxygen_bond_angstrom": 1.767, "share_of_its_oxygens_on_Si": 0.33, "share_of_its_oxygens_on_Hf": 0.44}, "Ti": {"effective_coordination_number": 4.4, "oxygen_bond_angstrom": 1.888, "share_of_its_oxygens_on_Si": 0.43, "share_of_its_oxygens_on_Hf": 0.39}}, "Si_O_Si_bridges": 39, "oxygens_on_one_Si": 18, "O_O_bonds": 0}, "structure_from_the_learned_potentials": {"cell_angstrom": [10.5, 10.5, 30.0], "elements": "O O Si O Si Si Si O O O O Si O O O O O O O Si O Si O Si O Si Si O O Si O Si O O O O O Si O O Si O Si Si O O Si O O O O Si Si O O O Si O Si O O O O O O O O Si O Si Si O O O O O Hf O O Hf Hf Hf O O Hf O O O O O Hf O O Hf Hf Hf Hf O O O O O Hf O Hf O O O Hf O O O O O O O Hf Hf Hf Hf Hf O Hf Hf O O O O O O Hf O O Hf O O O Hf O O Hf O O O O Ti O Ge O O Ti O O O O O O O Ti Ge Ti O Ti Ti O O O O", "tags": "101011100100100101101010100100100100001110111010000001001110011101100010112121111111211222211212121111211221211222221111112121111111211112211111111111111111111111111111", "positions_angstrom": [[3.491, 1.332, 10.332], [4.858, 1.587, 7.933], [5.092, 7.012, 9.753], [4.294, 5.002, 7.011], [0.16, 2.818, 17.427], [6.567, 3.772, 12.43], [2.556, 3.424, 13.252], [9.667, 4.363, 6.416], [8.791, 8.791, 8.559], [6.586, 2.258, 13.013], [9.619, 6.216, 8.079], [8.195, 3.984, 7.037], [4.277, 6.254, 10.88], [8.882, 0.385, 5.464], [7.023, 5.058, 6.68], [8.778, 5.289, 10.6], [2.601, 3.229, 6.2], [6.85, 3.584, 10.833], [9.392, 2.709, 10.88], [2.325, 1.642, 6.301], [4.32, 6.893, 17.085], [7.65, 1.052, 6.31], [0.969, 0.939, 10.72], [9.894, 7.629, 8.816], [8.294, 0.984, 14.85], [5.708, 5.776, 7.268], [1.197, 8.036, 6.54], [3.824, 3.177, 14.251], [0.794, 8.129, 8.137], [0.125, 5.529, 6.985], [6.023, 8.18, 10.396], [8.999, 10.402, 8.565], [2.305, 1.253, 7.904], [3.139, 6.511, 13.212], [0.942, 1.291, 5.558], [7.701, 0.554, 7.862], [5.988, 5.991, 8.856], [3.509, 1.893, 8.81], [9.424, 8.819, 14.796], [7.897, 7.429, 12.056], [3.987, 5.484, 12.231], [0.524, 9.231, 5.687], [6.561, 8.386, 11.939], [2.413, 0.88, 11.482], [3.095, 1.157, 15.909], [8.339, 3.732, 8.633], [7.469, 5.064, 16.617], [3.242, 3.494, 8.82], [4.696, 9.592, 7.376], [5.389, 7.23, 6.607], [7.774, 2.646, 6.258], [4.857, 0.524, 6.675], [4.173, 8.086, 7.284], [3.464, 8.684, 14.986], [3.883, 7.493, 8.778], [3.593, 0.827, 5.692], [8.344, 3.793, 10.231], [2.157, 1.95, 12.712], [9.167, 6.559, 11.49], [1.544, 5.079, 7.645], [6.196, 0.616, 5.777], [7.022, 9.887, 12.391], [5.354, 4.792, 12.742], [10.02, 7.481, 10.441], [0.556, 6.672, 5.919], [9.044, 0.303, 10.102], [3.002, 4.241, 11.926], [10.387, 0.167, 6.044], [2.803, 8.039, 6.424], [2.924, 4.26, 7.415], [9.921, 1.186, 11.114], [10.269, 0.291, 7.655], [6.579, 1.452, 18.262], [3.075, 0.792, 19.928], [6.134, 4.514, 22.712], [1.404, 1.966, 17.974], [1.86, 6.261, 23.689], [5.032, 6.283, 21.262], [5.981, 1.738, 15.606], [1.665, 6.049, 19.966], [8.568, 7.944, 19.453], [7.706, 2.012, 16.635], [9.616, 8.054, 17.414], [8.54, 7.975, 21.704], [9.545, 1.012, 23.466], [5.085, 2.729, 21.05], [3.865, 2.543, 18.425], [6.133, 1.014, 22.719], [8.331, 2.762, 23.813], [3.189, 8.012, 23.65], [7.022, 6.267, 22.094], [1.543, 4.464, 14.004], [2.526, 7.978, 20.273], [1.86, 9.758, 23.692], [4.054, 8.003, 21.796], [7.023, 2.763, 22.094], [2.06, 2.74, 19.794], [8.329, 6.256, 23.809], [10.15, 6.45, 19.55], [7.642, 9.768, 20.14], [9.309, 2.691, 18.452], [10.091, 9.384, 19.707], [9.546, 4.513, 23.454], [8.74, 0.275, 17.475], [5.716, 3.0, 18.95], [3.185, 1.01, 23.64], [0.108, 2.754, 22.75], [4.466, 9.514, 17.331], [7.023, 9.764, 22.097], [8.634, 4.571, 21.723], [2.599, 6.131, 21.866], [8.328, 9.758, 23.819], [0.107, 6.26, 22.753], [0.107, 9.758, 22.762], [6.132, 8.014, 22.72], [0.82, 4.507, 24.526], [4.105, 4.55, 21.83], [4.113, 0.948, 21.834], [5.84, 8.06, 16.572], [9.033, 4.609, 19.694], [0.059, 6.278, 17.063], [6.818, 6.347, 15.969], [9.545, 8.012, 23.462], [1.538, 9.815, 20.039], [3.187, 4.514, 23.638], [1.97, 9.67, 18.056], [5.243, 8.086, 12.857], [2.596, 9.853, 21.88], [8.641, 5.428, 17.708], [7.582, 6.221, 20.078], [2.831, 8.067, 16.907], [5.04, 9.723, 21.266], [0.819, 1.012, 24.536], [9.104, 0.689, 19.64], [7.407, 3.254, 20.129], [4.836, 0.361, 13.765], [0.559, 4.149, 20.11], [1.859, 2.759, 23.687], [0.818, 8.007, 24.534], [8.526, 1.14, 21.645], [3.376, 0.633, 17.75], [3.128, 4.552, 19.95], [0.502, 1.163, 20.264], [2.681, 2.71, 21.813], [7.265, 8.385, 17.87], [8.513, 9.25, 16.456], [0.727, 0.28, 14.663], [9.965, 1.483, 14.432], [9.735, 0.488, 12.604], [7.794, 4.656, 13.032], [9.255, 4.548, 14.019], [8.114, 3.95, 15.573], [10.103, 5.997, 12.718], [6.526, 3.991, 17.429], [6.896, 9.375, 15.435], [2.806, 9.948, 12.122], [1.263, 8.13, 13.262], [9.954, 2.963, 13.545], [3.469, 8.535, 13.258], [4.363, 1.648, 14.88], [1.16, 6.315, 14.005], [0.582, 4.348, 17.348], [6.669, 0.554, 13.749], [0.053, 9.447, 13.635], [1.502, 7.032, 15.67], [9.997, 5.816, 15.151], [9.983, 2.225, 16.098], [1.794, 6.703, 18.101]]}, "structure_after_r2SCAN": {"cell_angstrom": [10.5, 10.5, 30.0], "elements": "O O Si O Si Si Si O O O O Si O O O O O O O Si O Si O Si O Si Si O O Si O Si O O O O O Si O O Si O Si Si O O Si O O O O Si Si O O O Si O Si O O O O O O O O Si O Si Si O O O O O Hf O O Hf Hf Hf O O Hf O O O O O Hf O O Hf Hf Hf Hf O O O O O Hf O Hf O O O Hf O O O O O O O Hf Hf Hf Hf Hf O Hf Hf O O O O O O Hf O O Hf O O O Hf O O Hf O O O O Ti O Ge O O Ti O O O O O O O Ti Ge Ti O Ti Ti O O O O", "tags": "101011100100100101101010100100100100001110111010000001001110011101100010112121111111211222211212121111211221211222221111112121111111211112211111111111111111111111111111", "positions_angstrom": [[3.504, 1.329, 10.338], [4.858, 1.587, 7.933], [5.098, 7.018, 9.748], [4.294, 5.002, 7.011], [0.1, 2.948, 17.418], [6.59, 3.733, 12.451], [2.585, 3.446, 13.271], [9.667, 4.363, 6.416], [8.791, 8.791, 8.559], [6.573, 2.257, 13.104], [9.619, 6.216, 8.079], [8.195, 3.984, 7.037], [4.287, 6.274, 10.883], [8.882, 0.385, 5.464], [7.023, 5.058, 6.68], [8.81, 5.269, 10.625], [2.601, 3.229, 6.2], [6.923, 3.507, 10.869], [9.488, 2.711, 10.843], [2.325, 1.642, 6.301], [4.346, 7.068, 17.397], [7.65, 1.052, 6.31], [1.009, 0.85, 10.785], [9.894, 7.629, 8.816], [8.284, 1.06, 14.879], [5.708, 5.776, 7.268], [1.197, 8.036, 6.54], [3.875, 3.216, 14.24], [0.794, 8.129, 8.137], [0.125, 5.529, 6.985], [6.037, 8.185, 10.384], [8.999, 10.402, 8.565], [2.305, 1.253, 7.904], [3.182, 6.536, 13.216], [0.942, 1.291, 5.558], [7.701, 0.554, 7.862], [5.988, 5.991, 8.856], [3.509, 1.893, 8.81], [9.409, 8.874, 14.767], [7.913, 7.418, 12.044], [4.01, 5.492, 12.226], [0.524, 9.231, 5.687], [6.598, 8.39, 11.911], [2.466, 0.87, 11.522], [3.052, 1.242, 15.881], [8.339, 3.732, 8.633], [7.386, 5.191, 16.622], [3.242, 3.494, 8.82], [4.696, 9.592, 7.376], [5.389, 7.23, 6.607], [7.774, 2.646, 6.258], [4.857, 0.524, 6.675], [4.173, 8.086, 7.284], [3.759, 8.529, 15.105], [3.883, 7.493, 8.778], [3.593, 0.827, 5.692], [8.392, 3.772, 10.233], [2.191, 1.97, 12.724], [9.194, 6.556, 11.49], [1.544, 5.079, 7.645], [6.196, 0.616, 5.777], [7.048, 9.89, 12.373], [5.377, 4.778, 12.699], [10.037, 7.479, 10.438], [0.556, 6.672, 5.919], [9.081, 0.299, 10.105], [2.995, 4.271, 11.938], [10.387, 0.167, 6.044], [2.803, 8.039, 6.424], [2.924, 4.26, 7.415], [9.961, 1.179, 11.116], [10.269, 0.291, 7.655], [6.753, 1.575, 18.406], [2.92, 0.915, 19.951], [6.022, 4.637, 22.721], [1.347, 2.101, 17.972], [1.747, 6.383, 23.698], [4.919, 6.404, 21.28], [5.942, 1.844, 15.768], [1.537, 6.167, 20.019], [8.441, 8.068, 19.42], [7.72, 2.14, 16.651], [9.561, 8.173, 17.4], [8.434, 8.1, 21.716], [9.432, 1.134, 23.475], [4.991, 2.845, 21.05], [3.86, 2.587, 18.443], [6.021, 1.136, 22.728], [8.218, 2.884, 23.822], [3.077, 8.135, 23.659], [6.91, 6.389, 22.102], [1.595, 4.499, 14.052], [2.388, 8.102, 20.307], [1.748, 9.88, 23.701], [3.935, 8.129, 21.804], [6.911, 2.886, 22.103], [1.947, 2.858, 19.816], [8.216, 6.379, 23.818], [10.036, 6.584, 19.577], [7.49, 9.854, 20.128], [9.227, 2.838, 18.4], [9.943, 9.51, 19.707], [9.434, 4.635, 23.463], [8.739, 0.363, 17.444], [5.694, 3.073, 18.956], [3.073, 1.133, 23.649], [-0.004, 2.877, 22.759], [4.395, 9.68, 17.346], [6.911, 9.887, 22.106], [8.542, 4.735, 21.732], [2.5, 6.25, 21.887], [8.216, 9.881, 23.828], [-0.005, 6.382, 22.762], [-0.005, 9.88, 22.771], [6.02, 8.136, 22.73], [0.708, 4.63, 24.535], [4.001, 4.67, 21.84], [3.993, 1.067, 21.843], [5.713, 8.187, 16.465], [8.933, 4.754, 19.696], [0.013, 6.4, 17.067], [6.691, 6.443, 15.941], [9.433, 8.135, 23.471], [1.389, 9.943, 20.054], [3.075, 4.636, 23.647], [1.876, 9.752, 18.089], [5.287, 8.098, 12.85], [2.48, 9.975, 21.895], [8.558, 5.605, 17.7], [7.457, 6.366, 20.079], [2.818, 8.133, 17.031], [4.922, 9.847, 21.278], [0.707, 1.135, 24.544], [8.927, 0.807, 19.612], [7.326, 3.423, 20.169], [4.861, 0.371, 13.871], [0.432, 4.264, 20.127], [1.746, 2.882, 23.696], [0.706, 8.129, 24.543], [8.392, 1.24, 21.65], [3.245, 0.75, 17.746], [2.998, 4.662, 19.964], [0.344, 1.296, 20.228], [2.576, 2.829, 21.829], [7.197, 8.535, 17.751], [8.47, 9.354, 16.432], [0.706, 0.349, 14.687], [9.938, 1.547, 14.419], [9.734, 0.554, 12.636], [7.802, 4.662, 13.038], [9.249, 4.619, 14.034], [8.087, 4.084, 15.602], [10.133, 6.044, 12.736], [6.478, 4.108, 17.458], [6.858, 9.5, 15.328], [2.899, 9.961, 12.201], [1.343, 8.188, 13.392], [9.976, 3.044, 13.56], [3.558, 8.525, 13.332], [4.399, 1.713, 14.931], [1.198, 6.346, 14.064], [0.519, 4.479, 17.369], [6.687, 0.481, 13.79], [0.088, 9.494, 13.66], [1.562, 7.067, 15.73], [10.027, 5.915, 15.149], [9.97, 2.336, 16.076], [1.711, 6.806, 18.16]]}, "run_times": ["melt and quench of 2 cells with the learned potential PET-MAD, 64 runs (168 atoms): 2,078 to 5,121 s each on 4 vCPUs (AMD EPYC, Intel Xeon).", "r²SCAN relaxation, 128 runs (168 atoms): 101 to 669 s each on 16 vCPUs (AMD EPYC, Intel Xeon).", "HSE06 single point, 4 runs (168 atoms): 376 to 597 s each on 16 vCPUs (AMD EPYC)."]}